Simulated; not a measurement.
{"material": "amorphous SiO₂/largely crystalline HfO₂ with an oxide layer of 75% Sn and 25% Sr", "family": "dipole layers between amorphous silica and largely crystalline hafnia", "design": {"dopant": "Sr", "codopant": "Sn", "share": 75}, "added_cations_1e14_per_cm2": {"Sn": 5.44, "Sr": 1.81}, "method": "Learned potentials made this structure. NEP89 quenched the two films, and PET-MAD relaxed them, and then, with every mass set to 25 u, melted the middle of the stack at 5000 K, held it at 3200 K for 4.5 ps, cooled it to 1400 K in 9 ps and then to 100 K, and relaxed it. r²SCAN at 500 eV (PAW, Γ point, dipole correction) then relaxed it for up to 12 steps, towards 0.12 eV/Å. Atoms tagged 0 stayed where the potentials put them, and those tagged 2 moved as one body. The undoped stacks' and crystalline oxides' values were calculated beforehand in the DFT code, with the same PAW files. A threshold shift is the vacuum step of a blank, which is the same stack with a layer of HfO₂, less this stack's.", "check_against_measurements": "This method missed its check: for six elements, differences between mean shifts were 0.32 V off, where 0.25 was allowed and predicting no change gives 0.44. That supports a large change's direction, and not its size. The other quantities are unchecked. No measured shift was compared for Sn. Measured with Sr alone, in other stacks: the most negative of five caps of unknown dose (Kirsch et al., Applied Physics Letters, 2008), whose shifts were 0.25 to 0.6 V in size (Sivasubramani et al., VLSI Symposium 2007).", "limits": "There is no silicon channel, gate metal or fixed charge, and the layer was put at the interface by hand. The potentials have no explicit long-range electrostatics. PET-MAD's energies favour large dipoles more than r²SCAN's do, so it probably exaggerates differences between layers. The slab's free faces can set its gap. The melt's height is fixed by an assumed volume for each oxide, which the added thickness mostly repeats.", "note": "This is one small glass. Its step scatters from glass to glass by 0.6 to 1.2 V, depending on the layer, so only the mean of many is a prediction. A state's shares are as the DFT code divides it among the atoms, and another division would give other shares.", "zero_of_the_shifts": "The blank only adds HfO₂ to HfO₂, which should shift nothing, yet its vacuum step lies 0.26 ± 0.05 V from that of the stack with no layer, for an unknown cause. So the zero of these shifts is unsure by about that much, and those from the blank were mostly more negative than the measured ones.", "threshold_shift_of_all_cells_V": {"mean": -0.288, "standard_error": 0.073, "cells": 123, "mean_from_the_stack_with_no_layer": -0.022}, "r2SCAN": {"vacuum_step_hafnia_less_silica_eV": -1.342, "slab_gap_eV": 2.865, "highest_filled_state_shares": {"O": 0.95, "Si": 0.0, "Hf": 0.04, "Sr": 0.0, "Sn": 0.01}, "lowest_empty_state_shares": {"O": 0.6, "Si": 0.04, "Hf": 0.02, "Sr": 0.01, "Sn": 0.33}, "threshold_shift_V": -0.449, "largest_force_left_eV_per_angstrom": 0.074, "dopants": {"Sn": {"effective_coordination_number": 4.99, "oxygen_bond_angstrom": 2.033, "share_of_its_oxygens_on_Si": 0.52, "share_of_its_oxygens_on_Hf": 0.4}, "Sr": {"effective_coordination_number": 5.77, "oxygen_bond_angstrom": 2.604, "share_of_its_oxygens_on_Si": 0.58, "share_of_its_oxygens_on_Hf": 0.42}}, "Si_O_Si_bridges": 42, "oxygens_on_one_Si": 13, "O_O_bonds": 0}, "structure_from_the_learned_potentials": {"cell_angstrom": [10.5, 10.5, 29.0], "elements": "O O Si O Si O Si O O O O Si O Si O O Si O O O O O O Si O O O O Si O O O Si Si Si O O Si O O Si O Si O O Si Si O O Si O Si Si O Si Si O O O O O O O O O O O Si O O Si Si Hf O O Hf O Hf Hf O O O O O O Hf O Hf O O O O O Hf Hf O Hf Hf O O Hf Hf O O Hf Hf Hf O O Hf O Hf O O O O O O Hf Hf O O O Hf O Hf O O O O O O O O O O O O Hf O O O Hf Hf O O Sr O O Sn O O Sn Sn Sn O Sn Sn O O O Sr O O O O", "tags": "1110001100010010101011111100111101111010010011000101000010111001101101012222221122122222112122221221112112112121112222121212112111211111211211211111111111111111111111", "positions_angstrom": [[7.075, 2.558, 10.258], [3.312, 5.706, 9.907], [10.292, 5.455, 12.088], [10.055, 2.446, 8.877], [4.059, 4.326, 5.927], [10.076, 6.903, 7.719], [2.117, 6.433, 10.724], [5.367, 2.204, 17.893], [9.13, 8.247, 5.84], [6.52, 6.773, 7.682], [8.006, 0.011, 5.772], [4.867, 9.731, 10.391], [5.602, 4.932, 5.861], [1.937, 6.441, 5.619], [1.299, 7.378, 9.679], [5.473, 0.71, 6.51], [7.726, 6.138, 10.862], [7.048, 4.171, 7.914], [7.361, 6.563, 12.412], [9.766, 10.467, 7.625], [8.802, 0.466, 10.082], [5.596, 8.348, 9.777], [3.413, 9.452, 9.438], [3.112, 0.537, 9.263], [4.794, 3.583, 9.382], [4.393, 9.295, 11.917], [3.003, 5.303, 5.081], [2.064, 6.485, 7.244], [7.507, 1.112, 10.878], [9.14, 5.362, 10.955], [2.021, 3.502, 9.367], [7.601, 3.713, 19.572], [3.913, 1.186, 6.354], [1.166, 7.704, 13.28], [6.396, 3.794, 9.406], [6.495, 10.362, 10.992], [1.172, 5.25, 11.29], [9.46, 9.825, 6.135], [6.623, 5.13, 10.303], [7.665, 1.368, 7.967], [1.809, 9.397, 5.877], [7.919, 7.442, 9.861], [6.841, 5.403, 6.859], [6.835, 9.361, 7.886], [0.02, 1.56, 14.317], [0.888, 2.436, 9.888], [6.793, 7.977, 8.741], [0.389, 10.054, 5.351], [3.007, 0.001, 5.644], [6.235, 10.251, 15.535], [3.948, 2.685, 5.635], [3.389, 4.317, 9.012], [1.074, 7.456, 8.08], [0.328, 6.162, 5.314], [9.141, 1.09, 8.641], [9.542, 6.713, 6.192], [5.878, 5.276, 17.612], [3.537, 4.511, 7.408], [5.803, 10.032, 13.969], [8.234, 3.253, 16.616], [0.3, 2.597, 11.376], [3.166, 1.264, 7.799], [1.465, 8.93, 7.439], [4.482, 0.886, 10.113], [2.354, 7.261, 12.178], [2.218, 7.992, 5.115], [3.277, 0.482, 13.745], [7.285, 2.778, 15.408], [8.254, 5.712, 6.079], [1.664, 1.0, 9.854], [6.946, 0.243, 7.016], [4.252, 9.693, 13.448], [9.845, 8.893, 23.482], [2.841, 2.395, 21.913], [8.09, 4.799, 23.908], [8.093, 0.985, 22.393], [9.839, 2.398, 21.91], [4.592, 0.985, 22.396], [4.6, 3.947, 16.938], [8.207, 1.38, 20.274], [2.841, 7.643, 21.896], [1.093, 10.037, 23.914], [4.443, 9.157, 20.039], [8.096, 10.042, 23.914], [9.843, 5.116, 22.094], [6.343, 8.894, 23.486], [6.341, 10.37, 22.104], [1.094, 6.231, 22.376], [4.802, 5.372, 13.081], [7.833, 6.42, 20.304], [4.589, 10.041, 23.919], [8.274, 6.576, 17.788], [9.848, 7.644, 21.894], [2.843, 3.649, 23.494], [6.342, 3.652, 23.489], [8.091, 2.356, 23.865], [3.047, 2.745, 19.82], [9.841, 3.65, 23.492], [9.844, 10.37, 22.098], [5.918, 7.837, 18.278], [4.401, 0.079, 18.406], [1.481, 8.114, 16.938], [4.594, 2.354, 23.87], [0.575, 4.325, 16.683], [6.266, 5.253, 19.58], [1.093, 0.984, 22.392], [9.642, 2.942, 19.802], [1.128, 6.67, 20.075], [1.093, 7.595, 23.852], [9.591, 7.246, 19.336], [1.093, 4.793, 23.91], [1.334, 5.104, 18.343], [5.674, 6.827, 15.045], [4.969, 3.755, 20.057], [6.343, 5.117, 22.088], [8.095, 7.601, 23.847], [6.338, 2.396, 21.909], [2.844, 5.114, 22.096], [3.103, 7.672, 19.742], [8.093, 6.234, 22.374], [0.135, 9.054, 18.337], [4.594, 4.798, 23.91], [8.398, 8.844, 19.595], [2.842, 8.892, 23.484], [1.285, 0.973, 20.311], [6.46, 8.631, 19.979], [1.088, 2.35, 23.866], [4.632, 6.437, 20.26], [3.675, 8.476, 14.333], [6.369, 0.024, 19.038], [6.345, 7.646, 21.895], [2.673, 9.273, 18.326], [1.184, 3.615, 19.884], [1.261, 10.086, 16.201], [2.685, 6.79, 17.927], [9.768, 4.864, 18.916], [4.596, 7.6, 23.847], [3.105, 4.107, 18.29], [6.328, 2.102, 19.751], [2.843, 10.368, 22.1], [5.875, 3.601, 15.321], [4.462, 1.233, 20.283], [4.593, 6.232, 22.375], [1.121, 0.387, 18.48], [8.008, 5.879, 15.346], [10.087, 4.443, 13.302], [7.838, 9.036, 12.621], [10.301, 6.972, 12.748], [2.833, 1.429, 18.192], [1.433, 0.249, 14.367], [7.328, 9.083, 15.936], [8.18, 1.226, 12.372], [9.235, 5.007, 16.8], [6.781, 7.158, 16.634], [9.568, 2.577, 12.937], [0.729, 9.26, 13.272], [3.737, 6.456, 14.394], [6.616, 5.289, 13.931], [0.158, 6.751, 17.456], [7.824, 3.334, 13.935], [7.129, 1.146, 15.574], [8.454, 0.007, 17.821], [10.114, 1.694, 18.3], [1.62, 7.182, 14.788], [4.972, 10.233, 16.505], [3.494, 5.036, 15.718]]}, "structure_after_r2SCAN": {"cell_angstrom": [10.5, 10.5, 29.0], "elements": "O O Si O Si O Si O O O O Si O Si O O Si O O O O O O Si O O O O Si O O O Si Si Si O O Si O O Si O Si O O Si Si O O Si O Si Si O Si Si O O O O O O O O O O O Si O O Si Si Hf O O Hf O Hf Hf O O O O O O Hf O Hf O O O O O Hf Hf O Hf Hf O O Hf Hf O O Hf Hf Hf O O Hf O Hf O O O O O O Hf Hf O O O Hf O Hf O O O O O O O O O O O O Hf O O O Hf Hf O O Sr O O Sn O O Sn Sn Sn O Sn Sn O O O Sr O O O O", "tags": "1110001100010010101011111100111101111010010011000101000010111001101101012222221122122222112122221221112112112121112222121212112111211111211211211111111111111111111111", "positions_angstrom": [[7.068, 2.58, 10.217], [3.33, 5.766, 9.861], [10.341, 5.594, 12.048], [10.055, 2.446, 8.877], [4.059, 4.326, 5.927], [10.076, 6.903, 7.719], [2.172, 6.512, 10.698], [5.426, 2.758, 17.462], [9.13, 8.247, 5.84], [6.52, 6.773, 7.682], [8.006, 0.011, 5.772], [4.891, 9.73, 10.348], [5.602, 4.932, 5.861], [1.937, 6.441, 5.619], [1.296, 7.418, 9.678], [5.473, 0.71, 6.51], [7.832, 6.216, 10.726], [7.048, 4.171, 7.914], [7.442, 6.784, 12.201], [9.766, 10.467, 7.625], [8.804, 0.493, 10.09], [5.617, 8.314, 9.797], [3.457, 9.451, 9.367], [3.123, 0.537, 9.251], [4.803, 3.642, 9.414], [4.354, 9.324, 11.856], [3.003, 5.303, 5.081], [2.064, 6.485, 7.244], [7.476, 1.132, 10.838], [9.226, 5.41, 10.882], [2.031, 3.531, 9.371], [7.638, 4.366, 19.134], [3.913, 1.186, 6.354], [1.079, 7.998, 13.094], [6.405, 3.834, 9.404], [6.498, 10.358, 10.925], [1.264, 5.35, 11.343], [9.46, 9.825, 6.135], [6.712, 5.16, 10.29], [7.665, 1.368, 7.967], [1.809, 9.397, 5.877], [8.025, 7.473, 9.704], [6.841, 5.403, 6.859], [6.835, 9.361, 7.886], [-0.209, 1.749, 14.165], [0.904, 2.446, 9.862], [6.793, 7.977, 8.741], [0.389, 10.054, 5.351], [3.007, 0.001, 5.644], [6.22, 10.735, 15.199], [3.948, 2.685, 5.635], [3.396, 4.349, 9.011], [1.074, 7.456, 8.08], [0.328, 6.162, 5.314], [9.141, 1.09, 8.641], [9.542, 6.713, 6.192], [5.912, 5.855, 17.166], [3.537, 4.511, 7.408], [5.692, 10.53, 13.678], [8.255, 3.737, 16.207], [0.329, 2.632, 11.358], [3.166, 1.264, 7.799], [1.465, 8.93, 7.439], [4.48, 0.891, 10.103], [2.372, 7.44, 12.13], [2.218, 7.992, 5.115], [3.151, 0.842, 13.298], [7.242, 3.24, 15.067], [8.254, 5.712, 6.079], [1.68, 1.007, 9.851], [6.946, 0.243, 7.016], [4.168, 10.059, 13.258], [9.902, 9.586, 23.078], [2.898, 3.089, 21.51], [8.147, 5.493, 23.505], [8.151, 1.678, 21.99], [9.896, 3.091, 21.507], [4.649, 1.678, 21.993], [4.602, 4.501, 16.624], [8.256, 2.036, 19.873], [2.899, 8.336, 21.493], [1.15, 10.73, 23.51], [4.525, 9.782, 19.654], [8.153, 10.735, 23.511], [9.9, 5.809, 21.69], [6.401, 9.587, 23.082], [6.399, 11.063, 21.701], [1.152, 6.924, 21.973], [4.757, 5.799, 12.742], [7.892, 7.1, 19.904], [4.647, 10.734, 23.516], [8.319, 7.125, 17.374], [9.905, 8.337, 21.49], [2.901, 4.342, 23.091], [6.4, 4.345, 23.086], [8.148, 3.049, 23.462], [3.023, 3.343, 19.426], [9.898, 4.343, 23.089], [9.902, 11.063, 21.695], [6.002, 8.332, 17.933], [4.44, 0.694, 18.06], [1.572, 8.684, 16.565], [4.652, 3.047, 23.466], [0.604, 4.928, 16.29], [6.333, 5.933, 19.149], [1.15, 1.678, 21.989], [9.687, 3.569, 19.403], [1.169, 7.303, 19.686], [1.15, 8.288, 23.449], [9.652, 7.91, 18.907], [1.15, 5.487, 23.507], [1.356, 5.727, 17.962], [5.718, 7.366, 14.594], [5.027, 4.41, 19.538], [6.4, 5.81, 21.685], [8.153, 8.294, 23.444], [6.395, 3.089, 21.506], [2.902, 5.807, 21.693], [3.165, 8.304, 19.359], [8.151, 6.927, 21.971], [0.198, 9.666, 17.974], [4.652, 5.491, 23.507], [8.456, 9.495, 19.13], [2.9, 9.585, 23.081], [1.378, 1.654, 19.892], [6.541, 9.262, 19.571], [1.146, 3.044, 23.463], [4.684, 7.071, 19.872], [3.586, 8.958, 14.303], [6.43, 0.645, 18.637], [6.402, 8.34, 21.492], [2.728, 9.883, 17.972], [1.203, 4.273, 19.529], [1.326, 10.627, 15.844], [2.76, 7.374, 17.568], [9.797, 5.447, 18.498], [4.654, 8.294, 23.444], [3.077, 4.681, 17.896], [6.377, 2.755, 19.331], [2.9, 11.062, 21.697], [5.847, 4.09, 14.981], [4.515, 1.895, 19.886], [4.651, 6.926, 21.972], [1.171, 0.988, 18.07], [7.991, 6.324, 14.972], [10.122, 4.594, 13.259], [7.866, 9.172, 12.721], [10.285, 7.159, 12.577], [2.876, 2.039, 17.781], [1.33, 0.622, 13.959], [7.349, 9.563, 15.489], [8.108, 1.332, 12.33], [9.246, 5.517, 16.414], [6.786, 7.647, 16.242], [9.433, 2.799, 12.755], [0.627, 9.542, 12.961], [3.741, 6.955, 14.014], [6.536, 5.655, 13.63], [0.207, 7.374, 17.1], [7.692, 3.694, 13.532], [7.098, 1.624, 15.256], [8.507, 0.658, 17.382], [10.174, 2.311, 17.909], [1.532, 7.627, 14.606], [4.998, 10.69, 16.203], [3.534, 5.567, 15.355]]}, "run_times": ["melt and quench of 2 cells with the learned potential PET-MAD, 64 runs (166 atoms): 2,169 to 5,450 s each on 4 vCPUs (AMD EPYC, Intel Xeon).", "r²SCAN relaxation, 127 runs (166 atoms): 110 to 1,096 s each on 16 vCPUs (AMD EPYC, Intel Xeon).", "HSE06 single point, 4 runs (166 atoms): 696 to 1,161 s each on 16 vCPUs (Intel Xeon)."]}